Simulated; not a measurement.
{"formula": "Cr3Ge", "space_group": "Pm-3n", "property": "a calculation that gave no result", "of": {"calculation": "a search for hops corrected by DFT", "settings": {"ion": "Cr", "by": "interstitial", "directions": 1}}, "method": {"name": "a search for hops corrected by DFT, for the crystal as relaxed in r²SCAN", "program": "UPET 0.3.1, and the DFT code"}, "notes": ["The remaining notes are on the crystal's structure and ground state.", "r²SCAN puts the magnetic metals Cr, Fe and Co too low in energy beside many of their compounds, so one that has been made can seem unstable, most of all where that element is among its competing phases.", "r²SCAN can give a metal moments that are too large, or that the real one lacks, and can choose the wrong order."], "caution": "The crystal's structure or ground state is in some doubt; see the notes after the results.", "structure": {"cell": {"a": 4.676}, "sites": [["Cr", "6c", 0.25, 0, 0.5], ["Ge", "2a", 0, 0, 0]], "relaxed_in": "r²SCAN", "starting_structure": "a calculated one from the Materials Project"}, "ground_state": {"method": "r²SCAN", "program": "dft", "energy_above_hull_meV_per_atom": 37, "magnetic_order": "antiferromagnetic"}, "notes_on_the_results": {"notes": ["No barrier is given for interstitial Cr, since DFT didn't settle the saddle in 10 steps from the learned potential's structure. The search ran in the learned potential PET-OMat, in a supercell of 64 atoms that repeats every 9.4 Å, with the crystal's lattice held. The interstitial is neutral, since the crystal is a metal. As the potential relaxes it in this supercell, without DFT, the interstitial can rest in several forms. Form A is at (0.25, 0.25, 0.25), with 3 Cr at 2.12 Å and 2 Ge at 2.25 to 2.37 Å. Form B, which is 0.40 eV higher, is at (0.00, 0.25, 0.50), with 4 Cr at 2.09 Å and 4 Ge at 2.61 Å. Energies are counted from the interstitial's lowest form, and the potential's values, in the same supercell, are in brackets. Those values, all of the potential's other figures below and the lengths of the hops come from structures that the potential relaxed and DFT didn't. The interstitial's hop calculated in r²SCAN is one from form A to form A, in which 2 atoms move together, by 1.66 and 1.66 Å, with its saddle at 0.41 eV (0.15). DFT's steps broke off before they had settled the saddle at 0.41 eV, so that energy is only the last step's, and is no result. The potential's own energies, on structures that it relaxed and DFT didn't, give 0.15 eV in this supercell. Taken as they stand, DFT's give a path in all three directions at 0.41 eV. That figure comes from a run that broke down, so it is no result. For such a defect a potential can be much farther from DFT than for a simple ion in a salt. In the supercell the potential has 0.15 eV for the saddle that limits its own easiest path, and on the same structures, with no atom moved, a second potential, MACE-MPA-0, has 0.16 eV.", "The remaining notes are on the crystal's structure and ground state.", "In its magnetic order, a distortion strains the crystal by up to 0.8% and shifts atoms by up to 0.01 Å, which is averaged out in the structure that is given."]}, "run_times": {"this_calculation": ["The learned potential PET-OMat, relaxations and nudged elastic bands for an interstitial's hops, then single points of the smaller cell in MACE-MPA-0 (65 atoms, at least 5 paths, minima and saddles relaxed again with 257 atoms): 22 min on 16 vCPUs (AMD EPYC).", "The learned potential PET-OMat, finite-difference Hessian to precondition DFT's steps, 2 runs (65 atoms): 55 to 58 s each on 4 vCPUs (AMD EPYC).", "r²SCAN single point, 17 runs (65 atoms, 5×5×5 k-mesh, spin-polarised): 4.4 to 35 min each on 16 vCPUs, summing to 4.9 h.", "Together these used 85 vCPU-hours."]}}